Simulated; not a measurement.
{"formula": "CoNi8", "space_group": "I4/mmm", "property": "phonon spectrum", "method": {"name": "harmonic phonons by finite displacements in r²SCAN", "program": "The DFT code for the forces and phonopy 4.13 for the interpolation, with our own scripts for the force constants and sums", "known_error": "In our tests on crystals that r²SCAN makes magnetic metals, the highest optical frequency at Γ, without any longitudinal shift, was typically 4% from the measured one and at worst 19% (12 crystals), but it gave a stable ferromagnet (hcp Co) a large imaginary mode in two programs."}, "notes": ["The force constants are from frozen waves at 8 distinct wavevectors, on a superlattice that is at least 14 Å across.", "The k-mesh stands for a supercell 44 Å across, and not the 48 or more that we aim at in a metal, to keep within our limits on one calculation's memory and time.", "The electrons are smeared by 0.15 eV, which weakens any anomaly that comes from the Fermi surface.", "The sums over the modes are given whether or not the crystal survives to each temperature, and leave out anharmonicity, thermal expansion, the electrons' part and the spins' part.", "The k-points can move a metal's low modes far: in our tests a denser mesh raised one by half in one metal, and made a large imaginary one real in another.", "An instability that the Fermi surface causes between the calculated wavevectors could be missed, as could a weak one to a uniform strain.", "The Debye temperature is that of a Debye spectrum with the same mean frequency, and can lie far from the usual one, which rests on the sound waves.", "The dispersion's lines are in the reciprocal axes of the conventional cell, and run from Γ up to the wave that doubles the primitive cell. A point with * is interpolated, which is least sure for the lowest branches, and can make a real mode imaginary.", "Wavevectors q are in the reciprocal axes of the conventional cell. After ≡ comes the shortest equivalent one.", "The remaining notes are on the crystal's structure and ground state.", "r²SCAN can give a metal moments that are too large, or that the real one lacks, and can choose the wrong order."], "caution": "Some of these results are doubtful; see the notes after them.", "structure": {"cell": {"a": 7.366, "c": 3.49}, "sites": [["Co", "2a", 0, 0, 0], ["Ni", "8h", 0.3349, 0.3349, 0], ["Ni", "8i", 0.3323, 0, 0]], "relaxed_in": "r²SCAN", "starting_structure": "a calculated one from the Alexandria database"}, "values": {"has_imaginary_modes": false, "highest_frequency_cm-1": 303, "optical_frequencies_at_gamma_cm-1": [187, 188, 188, 190, 192, 192, 192, 198, 198, 198, 199, 201, 243, 249, 249, 249, 258, 258, 265, 266, 268, 277, 281, 281], "frequencies_at_zone_boundary_cm-1": {"q = (0, 0, 1) ≡ (1, 0, 0)": [105, 121, 121, 121, 162, 165, 165, 171, 219, 219, 222, 226, 226, 229, 231, 231, 234, 237, 238, 240, 251, 251, 275, 277, 277, 288, 298], "q = (1/2, 1/2, 0)": [115, 117, 121, 123, 170, 175, 190, 197, 197, 198, 212, 216, 219, 222, 224, 226, 227, 229, 239, 252, 272, 272, 275, 275, 280, 280, 301], "q = (1/2, 0, 1/2)": [155, 155, 157, 158, 160, 162, 162, 165, 166, 177, 196, 199, 202, 202, 209, 213, 227, 247, 254, 254, 267, 277, 278, 280, 283, 286, 303]}, "dispersion_cm-1": {"(ζ, 0, 0)": {"ζ = 0": [0, 0, 0, 187, 188, 188, 190, 191, 191, 192, 198, 198, 198, 199, 201, 243, 249, 249, 249, 258, 258, 265, 266, 268, 277, 281, 281], "ζ = 1/2*": [63, 91, 140, 157, 160, 164, 171, 173, 211, 215, 215, 216, 219, 220, 221, 223, 240, 241, 247, 249, 255, 257, 269, 274, 285, 290, 294], "ζ = 1": [105, 121, 121, 121, 162, 165, 165, 171, 219, 219, 222, 226, 226, 229, 231, 231, 234, 237, 238, 240, 251, 251, 275, 277, 277, 288, 298]}, "(ζ, ζ, 0)": {"ζ = 0": [0, 0, 0, 187, 188, 188, 190, 191, 191, 192, 198, 198, 198, 199, 201, 243, 249, 249, 249, 258, 258, 265, 266, 268, 277, 281, 281], "ζ = 1/4*": [64, 65, 93, 161, 163, 184, 189, 198, 198, 201, 203, 208, 213, 214, 218, 235, 235, 236, 247, 251, 266, 268, 272, 272, 273, 281, 297], "ζ = 1/2": [115, 117, 121, 123, 170, 175, 190, 197, 197, 198, 212, 216, 219, 222, 224, 226, 227, 229, 239, 252, 272, 272, 275, 275, 280, 280, 301]}, "(0, 0, ζ)": {"ζ = 0": [0, 0, 0, 187, 188, 188, 190, 191, 191, 192, 198, 198, 198, 199, 201, 243, 249, 249, 249, 258, 258, 265, 266, 268, 277, 281, 281], "ζ = 1/2*": [152, 152, 152, 157, 157, 161, 162, 162, 162, 164, 180, 191, 191, 195, 232, 235, 235, 235, 242, 267, 267, 270, 270, 286, 286, 291, 292], "ζ = 1": [105, 121, 121, 121, 162, 165, 165, 171, 219, 219, 222, 226, 226, 229, 231, 231, 234, 237, 238, 240, 251, 251, 275, 277, 277, 288, 298]}}, "density_of_states": {"bin_width_cm-1": 20, "percent_of_modes": [0, 0, 0, 1, 1, 2, 4, 7, 11, 13, 16, 11, 7, 14, 12, 0]}, "mean_frequency_cm-1": 214, "mean_frequency_by_element_cm-1": {"Co": 209, "Ni": 214}, "debye_temperature_of_the_mean_frequency_K": 410, "widest_gap_cm-1": 0, "zero_point_energy_meV_per_atom": 39.8, "vibrational_free_energy_meV_per_atom": {"50 K": 40, "100 K": 38, "200 K": 26, "298 K": 3, "600 K": -108, "1000 K": -313}, "vibrational_entropy_J_per_K_mol_atoms": {"50 K": 0.9, "100 K": 6.0, "200 K": 17.6, "298 K": 26.2, "600 K": 42.8, "1000 K": 55.4}, "isochoric_heat_capacity_J_per_K_mol_atoms": {"50 K": 3.1, "100 K": 12.2, "200 K": 20.4, "298 K": 22.7, "600 K": 24.4, "1000 K": 24.7}, "isochoric_specific_heat_at_298_K_J_per_g_K": 0.387, "mean_on_site_force_constant_N_per_m": {"Co": 161, "Ni": 169}, "rms_displacement_along_one_axis_at_298_K_Å": {"Co": 0.063, "Ni": 0.063}, "rms_displacement_along_one_axis_at_0_K_Å": {"Co": 0.039, "Ni": 0.038}, "rms_displacement_by_axis_at_298_K_Å": {"Co": {"c": 0.062, "perpendicular to c": 0.064}, "Ni": {"c": 0.063, "perpendicular to c": 0.063}}}, "ground_state": {"method": "r²SCAN", "program": "dft", "energy_above_hull_meV_per_atom": 0, "magnetic_order": "ferromagnetic"}, "notes_on_the_results": {"notes": ["Those differ slightly, which adds to the error of any difference between the runs, and can by itself fail a check.", "The zone's boundary is listed only where a wave doubles the cell. The softest mode there has 100% of its kinetic energy on Ni, and moves the atoms mostly perpendicular to c. Ni moves furthest.", "The spectrum has no gap wider than 6 cm⁻¹.", "The forces are those of its calculated ferromagnetic order at 0 K."]}, "run_times": {"this_property": ["r²SCAN single point (9 atoms, 648 k-points, spin-polarised): 67 s on 4 vCPUs (Intel Xeon).", "r²SCAN single point, 40 runs (spin-polarised): from 44 s (9 atoms, 648 k-points) to 30 min (54 atoms, 108 k-points) on 16 vCPUs, summing to 4.4 h.", "r²SCAN single point, 4 runs (54 atoms, 108 k-points, spin-polarised): 94 min to 2.8 h each on 16 vCPUs, summing to 8.0 h.", "phonopy, phonon spectrum and thermal properties from given force constants (9 atoms): 2 s on 4 vCPUs (AMD EPYC).", "phonopy, phonon density of states from given force constants (9 atoms): 1 s on 4 vCPUs (AMD EPYC).", "phonopy, phonon dispersion from given force constants (9 atoms): 1 s on 4 vCPUs (AMD EPYC).", "Together these used 198 vCPU-hours."]}}